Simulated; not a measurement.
{"formula": "Ti3MnIr4", "space_group": "P4/mmm", "property": "plasma frequency and Fermi velocity", "method": {"name": "r²SCAN", "program": "The DFT code and BoltzTraP2 26.3.1", "known_error": "In our tests on 28 metals, its plasma frequencies missed the measured ones by 13% in the median and were mostly too high, most of all in the magnets Fe and FeSn, at 1.7 and 2.6 times the measured."}, "notes": ["BoltzTraP2 interpolated the bands from 432 irreducible k-points. The sums over the Fermi surface are at 300 K, without spin–orbit coupling. The plasma frequency is Drude's, unscreened. All electrons are taken to have one mean free path λ, which isn't calculated. Correlations that make electrons heavier are left out.", "These are the figures of the magnetic order that is given, and can change much with that order.", "The remaining notes are on the crystal's structure and ground state.", "r²SCAN can give a metal moments that are too large, or that the real one lacks, and can choose the wrong order."], "caution": "The crystal's structure or ground state is in some doubt; see the notes after the results.", "structure": {"cell": {"a": 4.44, "c": 5.987}, "sites": [["Ti", "1a", 0, 0, 0], ["Ti", "1b", 0, 0, 0.5], ["Ti", "1c", 0.5, 0.5, 0], ["Mn", "1d", 0.5, 0.5, 0.5], ["Ir", "4i", 0, 0.5, 0.2469]], "relaxed_in": "r²SCAN", "starting_structure": "a calculated one from the Alexandria database"}, "values": {"plasma_frequency_eV": 3.93, "rms_fermi_velocity_1e5_m_per_s": 3.58, "resistivity_times_mean_free_path_1e-16_ohm_m2": 12.2, "lowest_plasma_frequency_eV": 2.96, "highest_plasma_frequency_eV": 4.34, "resistivity_times_mean_free_path_along_best_axis_1e-16_ohm_m2": 10.1, "resistivity_times_mean_free_path_along_worst_axis_1e-16_ohm_m2": 21.4, "spin_polarisation_of_current_percent": 22}, "ground_state": {"method": "r²SCAN", "program": "dft", "energy_above_hull_meV_per_atom": 49, "magnetic_order": "ferromagnetic"}, "notes_on_the_results": {"notes": ["The plasma frequency is 4.34 eV in the ab plane and 2.96 along c, with a root mean square of 3.93.", "The resistivity times λ is 10.1 × 10⁻¹⁶ Ω m² in the ab plane and 21.4 along c, with a harmonic mean of 12.2.", "The mean plasma frequency is 3.07 eV for the majority spin and 2.46 eV for the minority spin, which add in squares. In these sums the two spins have 0.42 and 0.27 states per eV and atom, with root-mean-square velocities of 3.58 and 3.58 × 10⁵ m/s. With one relaxation time, the current's spin polarisation is 22%, in favour of the majority spin.", "The remaining notes are on the crystal's structure and ground state.", "The crystal's relaxation moved far from the starting structure.", "The crystal's relaxation began in space group Pmma with 16 atoms in the primitive cell, and ended within 0.03 Å of the higher symmetry of space group P4/mmm."]}, "run_times": {"this_property": ["r²SCAN single point with band energies, 5 runs (8 atoms, 720 k-points, spin-polarised): from 9 s (bands at 75 k-points) to 50 s (bands at 320 k-points) on 16 vCPUs, summing to 99 s.", "BoltzTraP2, band interpolation and Boltzmann transport, 3 runs (8 atoms, 19 bands): from 6 s (75 irreducible k-points) to 8 s (432 irreducible k-points) on 4 vCPUs (AMD EPYC), summing to 22 s.", "Together these used 28 vCPU-minutes."]}}